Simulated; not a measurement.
{"formula": "CaHf15O31", "space_group": "P1", "property": "orbital make-up of the electronic states", "method": {"name": "r²SCAN, with Löwdin's projections of the states", "program": "our DFT code", "known_error": "In our tests on 61 crystals, our DFT code and VASP agreed within 0.05 eV on a centre and 1 point on a share nine times in ten, but another choice of orbitals often changes a share by 10 to 60% of itself, and typically moves a centre by 0.1 eV, or by 0.3 for an early metal's d and 0.7 for a metal's p."}, "notes": ["Our DFT code projects the states on free atoms' orbitals, made orthogonal by Löwdin's method, and our own script averages over energy, so counts and shares are approximate.", "A shell's centre is the mean energy of the middle 80% of its filled states, over all its element's atoms, and its marks are the means around their 10% and 90% points. Its count includes its share of the bonds, so a formally empty shell has one too.", "What a shell has below the lowest energy that is counted, as in the 2s bands of N, O and F, is left out, so its count can be short.", "Energies are from the valence-band top, and states are counted down to −12 eV. A shell may have gaps between its marks, so its centre is a mean and needn't be a level. Weight in a distant band can pull a mark far out, and the centre too.", "The shares of the highest filled and the lowest empty state are means over any states that are degenerate with them. Those within 0.3 eV can differ, since a flatter band nearby can outweigh that state.", "The rest of the states lies in shells that aren't named, such as most elements' outer s, or in no orbital, as between the atoms. Most metals' empty p shells aren't projected on, so their neighbours' counts and shares take in part of that weight.", "The empty d shell of Ca is projected on for the shares, and not for the counts.", "The d shell of Ca is wide enough to take in part of the neighbours' states, so its weight in the filled states can be too high.", "These states are calculated without spin–orbit coupling, which would split Hf 5d.", "The remaining notes are on the crystal's structure and ground state.", "The gap in r²SCAN is typically 20 to 30% too narrow, by our tests."], "values": {"filled_shells": {"Hf 5d": {"electrons_per_atom": 1.7, "centre_eV": -3.42, "lower_mark_eV": -4.8, "upper_mark_eV": -1.3}, "O 2p": {"electrons_per_atom": 5.0, "centre_eV": -2.39, "lower_mark_eV": -4.5, "upper_mark_eV": -0.5}}, "shares_within_0.3_eV_of_the_valence_band_top_percent": {"O 2p": 95, "Hf 5d": 3, "the rest": 2}, "shares_within_0.3_eV_of_the_conduction_band_bottom_percent": {"Hf 5d": 50, "O 2p": 14, "Ca 3d": 9, "the rest": 27}, "shares_of_the_highest_filled_state_percent": {"O 2p": 97, "Hf 5d": 1, "the rest": 2}, "shares_of_the_lowest_empty_state_percent": {"Hf 5d": 47, "O 2p": 11, "Ca 3d": 8, "the rest": 34}}, "structure": {"cell": {"a": 7.27, "b": 7.283, "c": 10.2, "alpha": 90.03, "beta": 89.8, "gamma": 87.51}, "sites": [["Ca", "1a", -0.0005, 0.0026, -0.0007], ["Hf", "1a", 0.0052, 0.0204, 0.5069], ["Hf", "1a", 0.0075, 0.475, 0.9989], ["Hf", "1a", 0.0206, 0.4995, 0.5058], ["Hf", "1a", 0.2188, 0.2338, 0.2519], ["Hf", "1a", 0.2217, 0.2328, 0.7524], ["Hf", "1a", 0.2372, 0.7185, 0.7538], ["Hf", "1a", 0.255, 0.7151, 0.2758], ["Hf", "1a", 0.4973, 0.5259, 0.0047], ["Hf", "1a", 0.5109, 0.5198, 0.5117], ["Hf", "1a", 0.5191, 0.008, 0.0076], ["Hf", "1a", 0.524, 0.0088, 0.5067], ["Hf", "1a", 0.7192, 0.7446, 0.7619], ["Hf", "1a", 0.7242, 0.7399, 0.2583], ["Hf", "1a", 0.7373, 0.2188, 0.7578], ["Hf", "1a", 0.7391, 0.2208, 0.2561], ["O", "1a", 0.0941, 0.7659, 0.5707], ["O", "1a", 0.1521, 0.9706, 0.3216], ["O", "1a", 0.1621, 0.972, 0.8036], ["O", "1a", 0.2259, 0.5037, 0.1301], ["O", "1a", 0.255, 0.4676, 0.6314], ["O", "1a", 0.2693, 0.4821, 0.8844], ["O", "1a", 0.2709, 0.0934, 0.5684], ["O", "1a", 0.2745, 0.0843, 0.084], ["O", "1a", 0.2815, 0.4808, 0.3847], ["O", "1a", 0.4616, 0.7498, 0.1364], ["O", "1a", 0.4693, 0.166, 0.8315], ["O", "1a", 0.4713, 0.1558, 0.3305], ["O", "1a", 0.4721, 0.7565, 0.635], ["O", "1a", 0.4765, 0.7752, 0.8856], ["O", "1a", 0.4876, 0.7741, 0.3874], ["O", "1a", 0.5791, 0.2832, 0.0836], ["O", "1a", 0.5883, 0.2703, 0.5816], ["O", "1a", 0.6588, 0.4747, 0.3324], ["O", "1a", 0.6607, 0.4768, 0.834], ["O", "1a", 0.7369, 0.9712, 0.1383], ["O", "1a", 0.7539, 0.9857, 0.8755], ["O", "1a", 0.7603, 0.9678, 0.6307], ["O", "1a", 0.7746, 0.5884, 0.5826], ["O", "1a", 0.776, 0.9866, 0.383], ["O", "1a", 0.7816, 0.6083, 0.0771], ["O", "1a", 0.9617, 0.2656, 0.1339], ["O", "1a", 0.9654, 0.2572, 0.6275], ["O", "1a", 0.9744, 0.6718, 0.8435], ["O", "1a", 0.9781, 0.6579, 0.3238], ["O", "1a", 0.9816, 0.2704, 0.872], ["O", "1a", 0.9896, 0.2719, 0.3807]], "relaxed_in": "r²SCAN", "starting_structure": "a calculated one from the Open Quantum Materials Database"}, "ground_state": {"method": "r²SCAN", "program": "our DFT code", "energy_above_hull_meV_per_atom": 60, "magnetic_order": "none"}, "run_times": {"this_property": ["Our DFT code, r²SCAN single point with density of states, 2 runs (47 atoms, 48 k-points, 384-point k-mesh for the density of states): 14 to 31 min each on 16 vCPUs.", "Of these, the runs added for the analysis of the shells (methods run: r²SCAN) used 8.2 vCPU-hours.", "Of these, the runs added for the analysis of the band edges (methods run: r²SCAN) used 3.6 vCPU-hours.", "A calculation may also rest on runs that weren't added for it."]}}